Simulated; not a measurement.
{"formula": "Bi2CdGeO6", "space_group": "Pbcn", "property": "lattice thermal conductivity", "of": {"temperature_K": 300}, "method": {"name": "the phonons' Boltzmann equation with three-phonon, four-phonon and isotope scattering, and wave-like tunnelling between branches, on forces from r²SCAN", "program": "The DFT code, phono3py 4.13 and FourPhonon 1.3, with our own scripts for the force constants", "known_error": "In our test of r²SCAN near 300 K on 7 crystals with such strongly damped phonons, it was typically a factor of 1.4 from the measured value, and mostly too low."}, "notes": ["The crystal is taken as perfectly ordered, and any mixing of its elements on one kind of site, as in a solid solution, would usually lower the conductivity, and greatly if their masses differ widely.", "The conductivity is a mean over directions, for the perfect lattice as it is at 0 K, whether or not that survives to this temperature.", "The force constants were fitted to the forces in 36 randomly displaced supercells, with Born charges found by perturbation theory with r²SCAN.", "The strongest bonds set the cubic forces' share, which says little of a loosely held atom.", "The carriers' medians are weighted by the heat that each mode carries, and that of the free path needn't be the product of the other two. These medians follow whichever modes still carry the heat, so more scattering can raise them.", "Branches are counted from the lowest at each wavevector.", "The phonons' mesh has 175 wavevectors, and a listed mode's share of the heat is that of all its equivalent wavevectors together. The modes nearest Γ also stand for the longer waves that the mesh misses, so their shares, and those of the lowest frequencies, depend on the mesh. The four-phonon rates are sampled at random, so the lifetime and share of a mode that is scattered mostly that way can be far off.", "Tunnelling between branches is in the conductivity, and is left out of the shares of the heat and of the medians.", "An element's sites are numbered in the order in which the structure lists them.", "Wavevectors q are in the reciprocal axes of the conventional cell.", "The vibrations are calculated without spin–orbit coupling, which can shift them with such heavy atoms.", "The remaining notes are on the crystal's structure and ground state.", "The gap of an oxide of Zn, Cd, In or tetravalent Sn in r²SCAN is often half the real one.", "With spin–orbit coupling a gap in r²SCAN is usually too narrow, so it needn't be nearer the real one than the gap without."], "caution": "Some of these results are doubtful; see the notes after them.", "values": {"conductivity_W_per_m_K": 0.97, "conductivity_by_axis_W_per_m_K": {"a": 0.93, "b": 0.66, "c": 1.3}, "isotopically_pure_conductivity_W_per_m_K": 0.98, "conductivity_in_100_nm_grains_W_per_m_K": 0.93, "conductivity_by_axis_within_one_100_nm_grain_W_per_m_K": {"a": 0.9, "b": 0.65, "c": 1.3}, "frequency_below_which_heat_is_carried_in_100_nm_grains_cm-1": {"50%": 56, "90%": 456}, "percent_of_heat_by_the_lowest_three_branches_in_100_nm_grains": 37, "lattice_thermal_diffusivity_mm2_per_s": 0.44, "isochoric_heat_capacity_MJ_per_m3_K": 2.23, "heat_carriers": {"median_free_path_nm": 2.3, "median_speed_km_per_s": 1.5, "median_lifetime_ps": 1.8, "percent_of_heat_capacity_that_carries_half_the_heat": 3.3}, "frequency_below_which_heat_is_carried_cm-1": {"50%": 51, "90%": 424}, "percent_of_heat_by_frequency_cm-1": {"0 to 100": 68, "100 to 200": 9, "200 to 300": 6, "300 to 400": 5, "400 to 500": 5, "500 to 600": 4, "over 600": 3}, "percent_of_heat_by_branch": {"1": 14, "2": 18, "3": 9, "4": 4, "5": 3, "6": 2, "7 to 120": 50}, "modes_that_carry_the_most_heat": [{"branch": 2, "at": "q = (1/5, 0, 1/7)", "equivalent_wavevectors": 4, "frequency_cm-1": 25, "speed_km_per_s": 2.2, "lifetime_ps": 16, "percent_of_heat": 4.3}, {"branch": 3, "at": "q = (0, 0, 1/7)", "equivalent_wavevectors": 2, "frequency_cm-1": 36, "speed_km_per_s": 3.7, "lifetime_ps": 5.7, "percent_of_heat": 2.8}, {"branch": 2, "at": "q = (0, 0, 1/7)", "equivalent_wavevectors": 2, "frequency_cm-1": 18, "speed_km_per_s": 2.1, "lifetime_ps": 14, "percent_of_heat": 2.2}, {"branch": 3, "at": "q = (1/5, 0, 0)", "equivalent_wavevectors": 2, "frequency_cm-1": 29, "speed_km_per_s": 4.5, "lifetime_ps": 4.2, "percent_of_heat": 2.0}, {"branch": 1, "at": "q = (1/5, 1/5, 1/7)", "equivalent_wavevectors": 8, "frequency_cm-1": 21, "speed_km_per_s": 1.8, "lifetime_ps": 6.0, "percent_of_heat": 1.8}, {"branch": 2, "at": "q = (1/5, 1/5, 1/7)", "equivalent_wavevectors": 8, "frequency_cm-1": 27, "speed_km_per_s": 2.1, "lifetime_ps": 4.3, "percent_of_heat": 1.8}, {"branch": 1, "at": "q = (0, 0, 1/7)", "equivalent_wavevectors": 2, "frequency_cm-1": 13, "speed_km_per_s": 1.8, "lifetime_ps": 14, "percent_of_heat": 1.7}, {"branch": 1, "at": "q = (0, 1/5, 1/7)", "equivalent_wavevectors": 4, "frequency_cm-1": 20, "speed_km_per_s": 1.8, "lifetime_ps": 7.6, "percent_of_heat": 1.3}], "heat_capacity_weighted_anharmonic_linewidth_percent_of_frequency": 6.2, "cubic_forces_at_classical_thermal_displacements_percent_of_harmonic": 16, "four_phonon_percent_of_heat_carrying_phonons_scattering": 16, "tunnelling_percent_of_conductivity": 47}, "structure": {"cell": {"a": 10.507, "b": 10.136, "c": 5.629}, "sites": [["Bi", "8d", 0.2416, 0.1094, 0.2113], ["Cd", "4c", 0, 0.3887, 0.25], ["Ge", "4c", 0, 0.8481, 0.25], ["O", "8d", 0.0732, 0.2492, 0.5314], ["O", "8d", 0.1227, 0.0529, 0.8699], ["O", "8d", 0.1474, 0.4713, 0.0094]], "relaxed_in": "r²SCAN", "starting_structure": "a calculated one from the Materials Project"}, "ground_state": {"method": "r²SCAN", "program": "dft", "energy_above_hull_meV_per_atom": 0, "magnetic_order": "none"}, "notes_on_the_results": {"notes": ["The conductivity would be 13% higher without four-phonon scattering, and 1% lower in the relaxation-time approximation.", "Our own correction for the longest sound waves, which phono3py's mesh samples poorly, gives 6% of the conductivity.", "The grains' walls are taken to scatter every phonon. The conductivity in grains includes 0.45 W/(m K) of tunnelling, which was calculated again with the walls' scattering added to the modes' widths. The values by axis within one grain include tunnelling.", "Tunnelling isn't calculated again for the mean values without four-phonon scattering and with one isotope of each element, but is held at 0.45 W/(m K).", "By the fitted force constants, the lowest optical mode at Γ is 24 cm⁻¹, moving the atoms mostly along a, with 67% of its kinetic energy on Bi and 17% on O; and the lowest mode of the waves that double the cell, at q = (0, 1/2, 0), is 16 cm⁻¹, with 58% of its kinetic energy on Bi, 20% on O (13% on O1), 11% on Cd and 11% on Ge. Under 40 cm⁻¹ the fit can be off by tens of cm⁻¹, and can hide a weak instability. A mode can be low because its atoms are heavy, so these shares needn't show which atom is held most loosely.", "At 300 K its phonons are strongly damped. Heat then also shifts their frequencies, which is left out, and can change the value by a third or more.", "The fitted force constants give no imaginary phonon.", "Its harmonic spectrum, by frozen waves, leaves it unsettled whether any mode is imaginary. The lowest came out at 7i cm⁻¹ at q = (0, 1/4, 0).", "The remaining notes are on the crystal's structure and ground state.", "The ground state's band edges weren't searched for again with spin–orbit coupling, so its gap with that may be too wide."]}, "run_times": {"this_property": ["Drawing of randomly displaced supercells: 2 s on 4 vCPUs (AMD EPYC).", "r²SCAN single point, 40 runs: from 24 s (120 atoms, 2 k-points) to 2.2 min (200 atoms, 4 k-points) on 16 vCPUs, summing to 40 min.", "r²SCAN DFPT permittivity and Born charges with their ground state (40 atoms, 24 k-points, further k-points of its own for the field's response): 93 s on 16 vCPUs (Intel Xeon).", "phono3py and FourPhonon, phonon Boltzmann transport with three-phonon scattering and randomly sampled four-phonon processes, after a fit of force constants to given forces (40 atoms, 175 three-phonon q-points): 9.9 min on 16 vCPUs (AMD EPYC).", "Together these used 14 vCPU-hours."]}}